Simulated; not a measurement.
{"formula": "La2AsTe", "space_group": "R-3m", "property": "electric field gradients and quadrupole couplings", "method": {"name": "r²SCAN+rVV10", "program": "dft", "known_error": "In our tests on 74 crystals, 83 quadrupole couplings of various elements lay typically 10% from the measured ones, and within 25% four times in five, though small ones can be far off."}, "notes": ["The gradients are for atoms at rest. Vzz is the tensor's principal value of largest size. A coupling is the size of eQVzz/h, for the isotope's tabulated quadrupole moment Q (Stone, IAEA, INDC(NDS)-0833, 2021).", "Spin–orbit coupling is left out, which can move the gradients at and beside Te. In our tests it moved some heavy elements' by next to nothing, and Bi's in Bi₂Se₃ by over half."], "caution": "Some of these results are doubtful; see the notes after them.", "structure": {"cell": {"a": 4.428, "c": 22.267}, "sites": [["La", "6c", 0, 0, 0.2588], ["As", "3a", 0, 0, 0], ["Te", "3b", 0, 0, 0.5]], "relaxed_in": "r²SCAN+rVV10", "starting_structure": "a calculated one from the Alexandria database"}, "values": {"sites": {"La": {"Vzz_1e21_V_per_m2": 0.32, "asymmetry": 0.0, "isotope": "139La", "quadrupole_coupling_size_MHz": 1.58, "highest_NQR_line_MHz": 0.34}, "As": {"Vzz_1e21_V_per_m2": 0.96, "asymmetry": 0.0, "Vzz_axis": "along c", "isotope": "75As", "quadrupole_coupling_size_MHz": 7.22, "highest_NQR_line_MHz": 3.61}, "Te": {"Vzz_1e21_V_per_m2": 0.51, "asymmetry": 0.0}}}, "ground_state": {"method": "r²SCAN+rVV10", "program": "dft", "energy_above_hull_meV_per_atom": 0, "magnetic_order": "none"}, "notes_on_the_results": {"notes": ["By Löwdin's projections, As's p orbital along the axis of Vzz holds 1.32 electrons, and the two across it 1.31 each on average. These counts move charge from anions to cations, so they compare only between sites with like neighbours, and to about 0.03 electron. In our tests an imbalance of under 0.2 electron followed the gradient poorly.", "At La and Te, a coarser mesh of k-points may change the gradient by up to a quarter, or by 0.04 × 10²¹ V/m² where it is small."]}, "run_times": {"this_property": ["r²SCAN+rVV10 single point with electric field gradients, 2 runs (4 atoms): 11 s (4,000 k-points) and 21 s (8,788 k-points) on 16 vCPUs (AMD EPYC).", "r²SCAN+rVV10 single point (4 atoms, 1,728 k-points): 15 s on 4 vCPUs (AMD EPYC).", "Together these used 9.5 vCPU-minutes."]}}